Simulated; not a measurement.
{"formula": "MgWO4", "space_group": "C2/c", "property": "one free layer's structure and bands, and the energy to peel it off the crystal", "method": {"name": "r²SCAN+rVV10, with HSE06 for the gap that is marked so", "program": "dft", "known_error": "In our tests its exfoliation energies lay within the wide scatter of measurements for three crystals and 35% under the one measurement for a fourth, the gaps of 11 monolayers were on average a fifth narrower than tunnelling spectra give on a substrate (which itself narrows them), and the ionisation energies of three dichalcogenides were within 0.15 eV of the usual values on a substrate, so that with the narrow gaps their affinities came out 0.4 to 0.6 eV too large, while wide-gap BN's ionisation energy was 1.5 eV too small. Those tests were all without HSE06."}, "notes": ["The layer's other figures leave out spin–orbit coupling.", "The shortest contact between the crystal's layers is O–O.", "The layer was relaxed with about 14 Å of vacuum between its images, keeping its symmetry, and wasn't tested for distortions or unstable vibrations. Its cell is converged to about 0.3% by its stress, with any steps made between relaxations in fixed cells.", "The space group and the ground state are the bulk crystal's, as are the sizes of the errors in the later notes, though their warnings about the method hold for the layer too.", "The remaining notes are on the crystal's structure and ground state.", "In a wide-gap oxide of Ti, V, Nb, Ta, Mo or W, the gap in r²SCAN+rVV10 is typically 0 to 15% below the measured edge of absorption, by our tests."], "caution": "Some of these results are doubtful; see the notes after them.", "structure": {"free_layer": {"layer_group_in_its_standard_setting": "p112/a", "cell": {"a": 4.826, "b": 4.876, "gamma": 100.34}, "columns": ["element", "x", "y", "height_Å"], "atoms": [["Mg", 0.75, 0.0, -1.106], ["Mg", 0.25, 0.0, 1.106], ["W", 0.25, 0.5, -1.159], ["W", 0.75, 0.5, 1.159], ["O", 0.0257, 0.271, -2.2], ["O", 0.4743, 0.729, -2.2], ["O", 0.0081, 0.7374, -0.508], ["O", 0.4919, 0.2626, -0.508], ["O", 0.5081, 0.7374, 0.508], ["O", 0.9919, 0.2626, 0.508], ["O", 0.5257, 0.271, 2.2], ["O", 0.9743, 0.729, 2.2]], "relaxed_in": "r²SCAN+rVV10"}, "bulk_crystal": {"cell": {"a": 6.27, "b": 12.001, "c": 4.829, "beta": 129.65}, "sites": [["Mg", "4e", 0, 0.0942, 0.25], ["W", "4e", 0, 0.5966, 0.25], ["O", "8f", 0.2202, 0.3173, 0.7383], ["O", "8f", 0.2396, 0.4587, 0.227]], "relaxed_in": "r²SCAN+rVV10", "starting_structure": "a calculated one from the Alexandria database"}}, "values": {"exfoliation_energy_meV_per_Å2": 26.1, "exfoliation_energy_meV_per_atom": 51, "layer_band_gap_eV": 4.64, "layer_gap_is_direct": true, "layer_valence_top_at": "Γ", "layer_conduction_bottom_at": "Γ", "layer_band_gap_hse06_eV": 5.74, "layer_band_gap_with_spin_orbit_eV": 4.6, "layer_ionisation_energy_eV": 8.76, "layer_electron_affinity_eV": 4.12, "layer_magnetic_order": "none", "layer_thickness_between_outermost_nuclei_Å": 4.4, "layer_strain_when_freed_percent": {"least": -0.9, "greatest": 0.2}, "layer_spacing_in_the_crystal_Å": 6.0, "shortest_contact_between_layers_Å": 2.82}, "ground_state": {"method": "r²SCAN+rVV10", "program": "dft", "energy_above_hull_meV_per_atom": 81, "magnetic_order": "none"}, "notes_on_the_results": {"notes": ["Where the edges lie is less sure than the gap, since other valleys may come close.", "In HSE06, by the DFT code, at the same positions and without spin–orbit coupling, the layer's gap is 5.74 eV, direct or nearly so. The crystal's gap in HSE06 is 5.32 eV.", "In the DFT code's r²SCAN+rVV10, the layer's gap is 4.60 eV with spin–orbit coupling and 4.64 eV without.", "The remaining notes are on the crystal's structure and ground state.", "The crystal lies 81 meV per atom above another structure of this formula, a measured one (COD 9013903) in space group P2/c."]}, "run_times": {"this_property": ["r²SCAN+rVV10 single point, 10 runs (12 atoms): from 7 s to 14 s (both of those: 5×5×5 k-mesh) on 4 vCPUs (AMD EPYC), summing to 1.8 min.", "r²SCAN+rVV10 single point, 2 runs (12 atoms, 5×5×5 k-mesh): 4 to 6 s each on 16 vCPUs (AMD EPYC).", "r²SCAN+rVV10 relaxation in a fixed cell, 5 runs (12 atoms, 25 k-points, cell with vacuum): from 7 s (5 steps) to 9 s (7 steps) on 16 vCPUs (AMD EPYC), summing to 42 s.", "r²SCAN+rVV10 single point with band energies, 2 runs (12 atoms, bands at 72 k-points, cell with vacuum): 10 s (24 k-points) and 11 s (25 k-points) on 16 vCPUs (AMD EPYC).", "r²SCAN+rVV10 single point with band energies, 2 runs (12 atoms, bands at 12 k-points, cell with vacuum): 13 s (25 k-points) and 15 s (24 k-points) on 4 vCPUs (AMD EPYC).", "HSE06 single point with band energies, 2 runs (12 atoms, bands at 4 k-points): 12 s (45 k-points) and 14 s (15 k-points, cell with vacuum) on 16 vCPUs (AMD EPYC).", "r²SCAN+rVV10+SOC single point with band energies (12 atoms, 16 k-points, bands at 12 k-points, cell with vacuum): 9 s on 16 vCPUs (AMD EPYC).", "Together these used 38 vCPU-minutes."]}}